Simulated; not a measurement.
{"formula": "BaMgS2", "space_group": "Cmcm", "property": "large polarons", "method": {"name": "r²SCAN+rVV10, by Fröhlich's model and Feynman's solution of it, from the band masses, the Born charges and the vibrations at Γ, with the response to a field in r²SCAN", "program": "dft", "known_error": "In our tests on six simple semiconductors and halides, the electrons' coupling lay within 20% of the value that follows from measurements in five (listed by Devreese, arXiv:cond-mat/0004497) and was half of it in CuCl (whose measured phonon we took from memory), and holes, edges of d or f bands and compounds of Pb, Bi or Po weren't tested."}, "notes": ["The remaining notes are on the crystal's structure and ground state.", "The gap in r²SCAN+rVV10 is typically 20 to 30% too narrow, by our tests."], "caution": "Some of these results are doubtful; see the notes after them.", "values": {"electron_frohlich_coupling": null, "electron_polaron_binding_meV": null, "electron_polaron_mass_m_e": null, "hole_frohlich_coupling": null, "hole_polaron_binding_meV": null, "hole_polaron_mass_m_e": null, "mean_longitudinal_polar_phonon_meV": null}, "structure": {"cell": {"a": 4.136, "b": 14.124, "c": 7.123}, "sites": [["Ba", "4c", 0, 0.3798, 0.25], ["Mg", "4c", 0, 0.1153, 0.25], ["S", "4a", 0, 0, 0], ["S", "4c", 0, 0.7077, 0.25]], "relaxed_in": "r²SCAN+rVV10", "starting_structure": "a calculated one, made by putting other elements into a structure from the Materials Project or the Crystallography Open Database and relaxing it with the learned potential PET-OMat"}, "ground_state": {"method": "r²SCAN+rVV10", "program": "dft", "energy_above_hull_meV_per_atom": 23, "magnetic_order": "none"}, "notes_on_the_results": {"notes": ["A vibration at Γ is imaginary, at 35i cm⁻¹, so the crystal would distort. That vibration's kinetic energy is 79% S and 19% Ba. The model can't be solved with that vibration. ε∞, which doesn't depend on the vibrations, is 4.41.", "The remaining notes are on the crystal's structure and ground state.", "Another structure of this formula, one from OQMD in space group Pmmn, lies 5 meV per atom below the crystal."]}, "run_times": {"this_property": ["r²SCAN+rVV10 finite-difference Γ-point phonons with their ground state (8 atoms, 80 k-points): 30 s on 16 vCPUs (Intel Xeon).", "r²SCAN DFPT permittivity and Born charges with their ground state (8 atoms, 80 k-points, further k-points of its own for the field's response): 13 s on 4 vCPUs (AMD EPYC 9R45).", "r²SCAN+rVV10 single point with band energies, 2 runs (8 atoms, 48 k-points, bands at 56 k-points): 13 s each on 4 vCPUs (Intel Xeon).", "Together these used 11 vCPU-minutes."]}}